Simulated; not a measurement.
{"series": "Guests making the same hops into vacancies of amorphous Cu₅₀Zr₅₀, in which only the guest changes", "guest": "Na", "host": "amorphous Cu₅₀Zr₅₀", "what": "One Na atom on a site of Cu or Zr, hopping into a vacancy of that site's element beside it. A real glass needn't diffuse by vacancies, which can close up, above all when it's warm.", "method": "Plane-wave PAW DFT in our DFT code, in neutral cells at the host's own lattice, with a Gaussian smearing of 0.1 eV and no vibrational terms. r²SCAN relaxed the atoms to about 0.025 eV/Å, and ran climbing-image elastic bands to 0.06, at the one k-point (¼, ¼, ¼) and without the program's default test that a top has only one unstable direction. Its energies are single points with a search for lower electronic states, on a shifted 2×2×2 mesh, with a smooth cutoff centred on 510 eV, and are extrapolated to no smearing. PBEsol and RPBE have the same structures, scaled to the host's volume in that functional, with no relaxation or search of their own, so a very low barrier can come out negative. They start from r²SCAN's state, or for a foreign guest from V to Ni afresh, with a moment on it.", "search": "The learned potential PET-MAD-S 1.6 tried 96 random vacancies, each with up to three of its nearest like atoms. 54 stayed open at both ends of a hop with a barrier, and each took its easiest such hop. r²SCAN ran 12 of them for the host's own atom, and these are among those that it confirmed. So they aren't a fair sample of all its sites, and probably favour that atom over a guest. A guest starts from that atom's band. The potential also relaxed three bowed paths for it, and r²SCAN ran the lowest that went another way, if that was about as low. Other neighbours' hops, and the vacancy's way back round the guest, weren't tried.", "definitions": "The substitution energy is that of exchanging a host atom for the guest, with both elements as reservoirs. It and the binding count from any lower state to which the host relaxed once its atom was put back (host_settled_by_eV). A vacancy's formation energy is against its own element too. The binding is positive where the guest makes the vacancy cheaper to form. The barrier is the path's top over its start. The activation over the host's own atom is the guest's barrier, less that atom's on the same hop and less the binding. An element's reference is its crystal, relaxed in each functional: body-centred cubic Na; face-centred cubic Cu; hexagonal close-packed Zr. A rate is (kT/h) exp(−barrier/kT), with that prefactor assumed, for a guest that is already at the start. It ignores the hop back, and so is no rate of diffusion. Neighbours lie within 0.45 Å of the sum of the two covalent radii. Charges and volumes are Bader's, and are null where the program warned of unstable basins at or beside the guest, and for Be, whose charges proved erratic. Moments are Hirshfeld's, and in a host that is otherwise no magnet a small one on the cell alone may be an artefact. atoms_near lists those within 3.6 Å of the guest, by their x, y and z from it in Å. band is at the one k-point, and gives each image's distance of the guest from its start in Å, and its energy in eV. Of the other bands, an unfinished one was usually stopped as too high, so its top is no saddle, and one to no well ends under 0.05 eV below its top. band's_warnings are the program's own codes. estimated_change_at_a_relaxed_volume_eV comes from the pressures and the bulk modulus, and isn't included in any value.", "lab_check": "This missed its check. In 14 cases in glasses of metals alone, changes between guests in the main method's mean activation over the host's own atom were set against those in measured activation energies of diffusion (Hahn et al., 1987; Dörner and Mehrer, 1991; Sharma et al., 1994; Faupel et al., 2003). They were off by a mean of 0.28 eV, or 99% of their measured size, and 3 of the 6 over 0.3 eV had the right sign. No barrier, binding, substitution energy or vacancy's energy was checked by itself.", "known_errors": "Sites differ, and one guest's barriers in one host scatter by a median 60% of their mean. A missed path leaves a barrier too high. Twice as many bowed paths from another seed moved 48 barriers by a mean of 0.000 eV (0.0% of their mean size). Going from the one k-point to the mesh moved 1309 barriers of voids and vacancies by a mean of 0.05 eV (5% of their mean size), and a 3×3×3 mesh then moved 16 voids' barriers by a mean of 0.02 eV (1% of their mean size). VASP's r²SCAN, on the same structures, differed from 23 barriers by a mean of 0.005 eV (0.5% of their mean size). The test of a top's order left 13 voids' barriers unchanged, 12 of them in metallic glasses. Three more, in trial cells of nitrides, gave no comparison, as the repeat found a lower start. No larger cell was tried.", "the_host": {"cells": "3 periodic cells with no surface, chosen from four or five for a low energy and no strong Bragg peak, though so small a cell can be partly ordered or demixed. Learned potentials quenched them from the melt (NEP89, under 1 GPa, at about 1 and 6 K/ps). The learned PET-MAD-S 1.6 annealed each briefly and kept whichever of 530 or more local disturbances, swaps of unlike atoms among them, lowered it, and r²SCAN relaxed it to about zero stress. Such a glass can still settle further, and a deposited film can be more porous, less pure or crystalline.", "atoms_in_a_cell": {"Cu": 50, "Zr": 50}, "in_r²SCAN_without_spin": {"density_g_cm3": 7.39, "one_cell's_rough_bulk_modulus_GPa": 120, "states_at_the_Fermi_level_per_eV_and_atom": 0.82}}, "over_the_hops": {"on_Cu_sites": {"substitution_energy_eV": {"count": 3, "mean": {"r²SCAN": 2.59, "PBEsol": 2.61, "RPBE": 2.43}, "r²SCAN's_range": [1.92, 3.02], "r²SCAN's_standard_error": 0.34, "methods'_agreement_beyond_0.05_eV": {"on_each_member's_sign": {"agree": 3, "disagree": 0}, "on_each_pair's_order": {"agree": 3, "disagree": 0}}}, "binding_to_the_vacancy_eV": {"count": 1, "mean": {"r²SCAN": 0.22, "PBEsol": 0.24, "RPBE": 0.11}, "methods'_agreement_beyond_0.05_eV": {"on_each_member's_sign": {"agree": 1, "disagree": 0}}}, "barrier_eV": null, "activation_over_the_host's_own_atom_eV": null}, "on_Zr_sites": {"substitution_energy_eV": {"count": 1, "mean": {"r²SCAN": 1.65, "PBEsol": 1.72, "RPBE": 1.58}, "methods'_agreement_beyond_0.05_eV": {"on_each_member's_sign": {"agree": 1, "disagree": 0}}}, "binding_to_the_vacancy_eV": null, "barrier_eV": null, "activation_over_the_host's_own_atom_eV": null}}, "hops": [{"hop": 1, "cell": 1, "between_sites_of": "Cu", "no_barrier": "From both sites the guest relaxed to within 1 Å of one place, so it makes no hop between them.", "left_the_site": "With no vacancy beside it, the guest slid 1.4 Å off the site.", "doubts": ["At the start, the guest lies over 1 Å from its place in the hop of the host's own atom."], "substitution_energy_eV": {"r²SCAN": 1.92, "PBEsol": 2.01, "RPBE": 1.7}, "binding_to_the_vacancy_eV": {"r²SCAN": 0.22, "PBEsol": 0.24, "RPBE": 0.11}, "barrier_of_the_host's_own_atom_eV": {"r²SCAN": 0.57, "PBEsol": 0.59, "RPBE": 0.5}, "vacancy's_formation_energy_with_no_guest_eV": {"r²SCAN": 0.63, "PBEsol": 0.57, "RPBE": 0.49}, "in_r²SCAN": {"with_no_vacancy": {"distance_from_the_site_Å": 1.4, "neighbours": {"Cu": {"count": 7, "shortest_Å": 2.72, "mean_Å": 3.1}, "Zr": {"count": 6, "shortest_Å": 2.86, "mean_Å": 3.16}}, "charge_e": 0.72, "volume_Å³": 8.4, "moment_μB": 0.0}, "at_the_start": {"neighbours": {"Cu": {"count": 8, "shortest_Å": 2.71, "mean_Å": 3.2}, "Zr": {"count": 7, "shortest_Å": 2.85, "mean_Å": 3.21}}, "charge_e": 0.71, "volume_Å³": 8.4, "moment_μB": 0.0, "cell's_moment_μB": 0.7, "atoms_near": "Cu -0.05 1.82 -2.01; Cu -0.88 -2.38 -1.00; Zr 2.24 -1.49 0.92; Zr -2.35 1.63 -0.61; Zr -2.25 -1.58 1.34; Zr 1.73 2.61 -0.03; Cu -2.17 1.07 2.14; Zr 2.38 0.16 -2.34; Cu 0.23 -1.28 -3.10; Cu 1.47 -2.73 -1.36; Cu -3.05 -1.01 -1.08; Zr 0.07 -0.79 3.30; Cu 2.27 1.09 2.29; Cu -1.64 0.21 -2.98"}}}, {"hop": 2, "cell": 1, "between_sites_of": "Zr", "no_barrier": "The guest hardly rests at its start, as its path rises by under 0.05 eV, on the band or in the single points.", "no_binding": "The pair falls from its start with hardly any barrier, so that is no resting place.", "substitution_energy_eV": {"r²SCAN": 1.65, "PBEsol": 1.72, "RPBE": 1.58}, "barrier_of_the_host's_own_atom_eV": {"r²SCAN": 0.26, "PBEsol": 0.25, "RPBE": 0.29}, "vacancy's_formation_energy_with_no_guest_eV": {"r²SCAN": 2.32, "PBEsol": 2.31, "RPBE": 2.01}, "in_r²SCAN": {"with_no_vacancy": {"distance_from_the_site_Å": 0.1, "neighbours": {"Cu": {"count": 7, "shortest_Å": 2.72, "mean_Å": 2.9}, "Zr": {"count": 8, "shortest_Å": 3.06, "mean_Å": 3.31}}, "charge_e": 0.73, "volume_Å³": 7.9, "moment_μB": 0.0, "cell's_moment_μB": 0.9}, "at_the_start": {"neighbours": {"Cu": {"count": 6, "shortest_Å": 2.72, "mean_Å": 2.96}, "Zr": {"count": 6, "shortest_Å": 3.15, "mean_Å": 3.3}}, "charge_e": 0.75, "volume_Å³": 8.9, "moment_μB": 0.0, "atoms_near": "Cu 0.38 1.90 -1.90; Cu -0.76 1.95 1.95; Cu -1.25 -2.48 0.83; Cu -1.73 2.35 -0.52; Cu 0.91 -2.23 1.99; Zr 0.76 -2.77 -1.28; Cu 2.04 1.59 1.83; Zr -2.90 0.45 1.22; Zr 2.33 -0.15 -2.25; Zr 3.00 -1.25 0.86; Zr -0.80 -0.50 3.28; Zr 0.59 3.40 0.31; Cu 2.71 2.16 -0.73"}}}, {"hop": 3, "cell": 2, "between_sites_of": "Cu", "no_barrier": "Beside this guest, a host atom (Zr) moved into the vacancy, so the guest doesn't make this hop.", "no_binding": "The vacancy didn't stay open beside this guest.", "substitution_energy_eV": {"r²SCAN": 2.83, "PBEsol": 2.75, "RPBE": 2.68}, "barrier_of_the_host's_own_atom_eV": {"PBEsol": 1.83}, "vacancy's_formation_energy_with_no_guest_eV": {"PBEsol": 1.41, "RPBE": 1.33}, "in_r²SCAN": {"with_no_vacancy": {"distance_from_the_site_Å": 0.3, "neighbours": {"Cu": {"count": 3, "shortest_Å": 2.61, "mean_Å": 2.96}, "Zr": {"count": 9, "shortest_Å": 2.76, "mean_Å": 3.07}}, "charge_e": 0.66, "volume_Å³": 7.7, "moment_μB": 0.0, "cell's_moment_μB": 1.1}, "at_the_start": {"neighbours": {"Cu": {"count": 2, "shortest_Å": 2.48, "mean_Å": 2.62}, "Zr": {"count": 9, "shortest_Å": 2.93, "mean_Å": 3.16}}, "charge_e": 0.68, "volume_Å³": 8.0, "moment_μB": 0.0, "atoms_near": "Cu -2.23 0.86 -0.64; Cu 0.35 2.35 -1.43; Zr 1.91 2.05 0.85; Zr 0.08 0.17 3.02; Zr -1.91 -2.20 -0.93; Zr 2.33 -1.66 1.12; Zr 1.07 -2.30 -1.93; Zr -2.56 -0.74 1.76; Zr -0.37 0.31 -3.19; Zr 2.75 0.19 -1.73; Zr -0.40 -2.92 1.93; Cu -2.45 1.93 1.76"}}}, {"hop": 4, "cell": 3, "between_sites_of": "Cu", "no_barrier": "From both sites the guest relaxed to within 1 Å of one place, so it makes no hop between them.", "no_binding": "The guest's places with and without the vacancy are 2.0 Å apart, so the difference between two sites would count as binding.", "doubts": ["At the start, the guest lies over 1 Å from its place in the hop of the host's own atom."], "substitution_energy_eV": {"r²SCAN": 3.02, "PBEsol": 3.06, "RPBE": 2.91}, "barrier_of_the_host's_own_atom_eV": {"r²SCAN": 0.12, "PBEsol": 0.07, "RPBE": 0.08}, "in_r²SCAN": {"with_no_vacancy": {"distance_from_the_site_Å": 0.1, "neighbours": {"Cu": {"count": 4, "shortest_Å": 2.55, "mean_Å": 2.8}, "Zr": {"count": 7, "shortest_Å": 2.75, "mean_Å": 2.99}}, "charge_e": null, "moment_μB": 0.0, "cell's_moment_μB": 1.8}, "at_the_start": {"neighbours": {"Cu": {"count": 4, "shortest_Å": 2.72, "mean_Å": 2.85}, "Zr": {"count": 8, "shortest_Å": 3.0, "mean_Å": 3.16}}, "charge_e": 0.69, "volume_Å³": 8.1, "moment_μB": 0.0, "cell's_moment_μB": 1.2}}}], "run_times": ["r²SCAN relaxations and elastic bands in our DFT code, for a hop into a vacancy, 6 runs (99 atoms): 18 to 83 s each on one H100.", "searches for lower electronic states, and single points in r²SCAN, PBEsol and RPBE, in our DFT code, 6 runs (99 to 100 atoms): 63 to 304 s each on one H200.", "a search for paths on the learned potential PET-MAD-S 1.6, 4 runs (99 atoms): 53 to 650 s each on 4 vCPUs (AMD EPYC).", "searches for lower electronic states, and single points in r²SCAN, PBEsol and RPBE, in our DFT code, 9 runs (99 to 100 atoms): 48 to 329 s each on one H100.", "r²SCAN relaxations in our DFT code, of a guest on the host's site, 4 runs (100 atoms): 227 to 408 s each on 8 vCPUs (AMD EPYC, AMD EPYC 9755, Intel Xeon).", "r²SCAN relaxations and elastic bands in our DFT code, for a hop into a vacancy, 2 runs (99 atoms): 30 to 34 s each on one H200.", "r²SCAN relaxation of an element's crystal in our DFT code, 3 runs (1 to 2 atoms): 8 to 12 s each on 8 vCPUs (AMD EPYC).", "PBEsol relaxation of an element's crystal in our DFT code, 3 runs (1 to 2 atoms): 6 to 8 s each on 8 vCPUs (AMD EPYC).", "RPBE relaxation of an element's crystal in our DFT code, 3 runs (1 to 2 atoms): 7 to 9 s each on 8 vCPUs (AMD EPYC)."]}